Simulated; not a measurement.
{"formula": "Na2Ba6Si4O15", "space_group": "P2_1/c", "property": "orbital make-up of the electronic states", "method": {"name": "r²SCAN, with Löwdin's projections of the states", "program": "our DFT code", "known_error": "In our tests on 61 crystals, our DFT code and VASP agreed within 0.05 eV on a centre and 1 point on a share nine times in ten, but another choice of orbitals often changes a share by 10 to 60% of itself, and typically moves a centre by 0.1 eV, or by 0.3 for an early metal's d and 0.7 for a metal's p."}, "notes": ["Our DFT code projects the states on free atoms' orbitals, made orthogonal by Löwdin's method, and our own script averages over energy, so counts and shares are approximate.", "A shell's centre is the mean energy of the middle 80% of its filled states, over all its element's atoms, and its marks are the means around their 10% and 90% points. Its count includes its share of the bonds, so a formally empty shell has one too.", "What a shell has below the lowest energy that is counted, as in the 2s bands of N, O and F, is left out, so its count can be short.", "Energies are from the valence-band top, and states are counted down to −12 eV, or −17 for Ba 5p. A shell may have gaps between its marks, so its centre is a mean and needn't be a level. Weight in a distant band can pull a mark far out, and the centre too.", "The shares of the highest filled and the lowest empty state are means over any states that are degenerate with them. Those within 0.3 eV can differ, since a flatter band nearby can outweigh that state.", "The rest of the states lies in shells that aren't named, such as most elements' outer s, or in no orbital, as between the atoms. At the lowest empty state it is so large that the named shells are a poor description. Most metals' empty p shells aren't projected on, so their neighbours' counts and shares take in part of that weight.", "The empty d shell of Ba is projected on for the shares, and not for the counts.", "The d shell of Ba is wide enough to take in part of the neighbours' states, so its weight in the filled states can be too high.", "These states are calculated without spin–orbit coupling, which would split Ba 5p.", "The remaining notes are on the crystal's structure and ground state.", "The gap in r²SCAN is typically 20 to 30% too narrow, by our tests."], "structure": {"cell": {"a": 9.537, "b": 7.864, "c": 11.515, "beta": 107.63}, "sites": [["Na", "4e", 0.3216, 0.2484, 0.3308], ["Ba", "4e", 0.0027, 0.505, 0.7748], ["Ba", "4e", 0.3326, 0.5213, 0.5836], ["Ba", "4e", 0.341, 0.0051, 0.5857], ["Si", "4e", 0.0363, 0.2098, 0.0096], ["Si", "4e", 0.3786, 0.7441, 0.3446], ["O", "2a", 0, 0, 0], ["O", "4e", 0.1182, 0.6914, 0.0264], ["O", "4e", 0.133, 0.2458, 0.9187], ["O", "4e", 0.1369, 0.2427, 0.1483], ["O", "4e", 0.2825, 0.5695, 0.3245], ["O", "4e", 0.2898, 0.5756, 0.8177], ["O", "4e", 0.487, 0.747, 0.487], ["O", "4e", 0.4869, 0.7369, 0.2564]], "relaxed_in": "r²SCAN", "starting_structure": "a calculated one from the Materials Project"}, "values": {"filled_shells": {"Ba 5p": {"electrons_per_atom": 5.9, "centre_eV": -10.62, "lower_mark_eV": -11.0, "upper_mark_eV": -9.6}, "Si 3p": {"electrons_per_atom": 0.9, "centre_eV": -3.49, "lower_mark_eV": -6.9, "upper_mark_eV": -2.0}, "O 2p": {"electrons_per_atom": 5.3, "centre_eV": -1.97, "lower_mark_eV": -4.6, "upper_mark_eV": -0.5}}, "shares_within_0.3_eV_of_the_valence_band_top_percent": {"O 2p": 95, "Ba 5d": 2, "the rest": 3}, "shares_within_0.3_eV_of_the_conduction_band_bottom_percent": {"Ba 5d": 71, "O 2p": 6, "the rest": 23}, "shares_of_the_highest_filled_state_percent": {"O 2p": 97, "the rest": 3}, "shares_of_the_lowest_empty_state_percent": {"Ba 5d": 39, "O 2p": 3, "Si 3p": 1, "the rest": 57}}, "ground_state": {"method": "r²SCAN", "program": "our DFT code", "energy_above_hull_meV_per_atom": 0, "magnetic_order": "none"}, "notes_on_the_results": {"notes": ["The highest energy at which Ba 5p holds most of the states is −10.25 eV, and the next band begins 2.35 eV above that."]}, "run_times": {"this_property": ["Our DFT code, r²SCAN single point with density of states, 2 runs (54 atoms, 36 k-points, 210-point k-mesh for the density of states): 4.6 to 6.3 min each on 16 vCPUs (AMD EPYC).", "Of these, the runs added for the analysis of the shells (methods run: r²SCAN) used 74 vCPU-minutes.", "Of these, the runs added for the analysis of the band edges (methods run: r²SCAN) used 1.7 vCPU-hours.", "A calculation may also rest on runs that weren't added for it."]}}